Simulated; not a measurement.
{"formula": "Li2CO3", "space_group": "P6_3/mcm", "property": "orbital make-up of the electronic states", "method": {"name": "r²SCAN, with Löwdin's projections of the states", "program": "our DFT code", "known_error": "In our tests on 61 crystals, our DFT code and VASP agreed within 0.05 eV on a centre and 1 point on a share nine times in ten, but another choice of orbitals often changes a share by 10 to 60% of itself, and typically moves a centre by 0.1 eV, or by 0.3 for an early metal's d and 0.7 for a metal's p."}, "notes": ["Our DFT code projects the states on free atoms' orbitals, made orthogonal by Löwdin's method, and our own script averages over energy, so counts and shares are approximate.", "A shell's centre is the mean energy of the middle 80% of its filled states, over all its element's atoms, and its marks are the means around their 10% and 90% points. Its count includes its share of the bonds, so a formally empty shell has one too.", "What a shell has below the lowest energy that is counted, as in the 2s bands of N, O and F, is left out, so its count can be short.", "Energies are from the valence-band top, and states are counted down to −12 eV. A shell may have gaps between its marks, so its centre is a mean and needn't be a level. Weight in a distant band can pull a mark far out, and the centre too.", "The shares of the highest filled and the lowest empty state are means over any states that are degenerate with them. Those within 0.3 eV can differ, since a flatter band nearby can outweigh that state.", "The rest of the states lies in shells that aren't named, such as most elements' outer s, or in no orbital, as between the atoms. Most metals' empty p shells aren't projected on, so their neighbours' counts and shares take in part of that weight.", "The remaining notes are on the crystal's structure and ground state.", "A real form can lie above another if it is made at high pressure or temperature. DFT can also misrank two forms, as r²SCAN puts rutile above anatase, and hcp Co above bcc.", "The gap in r²SCAN is typically 20 to 30% too narrow, by our tests."], "caution": "The crystal's structure or ground state is in some doubt; see the notes after the results.", "structure": {"cell": {"a": 4.587, "c": 5.296}, "sites": [["Li", "4d", "1/3", "2/3", 0], ["C", "2a", 0, 0, 0.25], ["O", "6g", 0.2813, 0, 0.25]], "relaxed_in": "r²SCAN", "starting_structure": "a calculated one from the Materials Project"}, "values": {"filled_shells": {"C 2p": {"electrons_per_atom": 1.4, "centre_eV": -6.34, "lower_mark_eV": -7.5, "upper_mark_eV": -4.5}, "O 2p": {"electrons_per_atom": 4.9, "centre_eV": -3.37, "lower_mark_eV": -7.4, "upper_mark_eV": -0.9}}, "shares_within_0.3_eV_of_the_valence_band_top_percent": {"O 2p": 99, "the rest": 1}, "shares_within_0.3_eV_of_the_conduction_band_bottom_percent": {"C 2p": 49, "O 2p": 37, "the rest": 14}, "shares_of_the_highest_filled_state_percent": {"O 2p": 100}, "shares_of_the_lowest_empty_state_percent": {"C 2p": 49, "O 2p": 35, "the rest": 16}}, "ground_state": {"method": "r²SCAN", "program": "our DFT code", "energy_above_hull_meV_per_atom": 47, "magnetic_order": "none"}, "notes_on_the_results": {"notes": ["The remaining notes are on the crystal's structure and ground state.", "The crystal lies 47 meV per atom above another structure of this formula, a measured one (COD 9009642) in space group C2/c."]}, "run_times": {"this_property": ["Our DFT code, r²SCAN single point with density of states (12 atoms, 245 k-points, 2,156-point k-mesh for the density of states): 5 s on 16 vCPUs (AMD EPYC)."]}}